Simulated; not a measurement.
{"material": "SnP₃ on AlN(000-1)", "family": "contacts to nitride semiconductors", "design": {"semiconductor": "AlN", "face": "(000-1)", "contact": "SnP3"}, "name": "SnP₃ on AlN(000-1)", "semiconductor": "AlN", "semiconductor_face": "(000-1)", "contact": "SnP3", "contact_structure": "relaxed from COD 1527463", "contact_space_group": "R-3m", "spin": "none, so any magnetic order is left out", "terminating_element": null, "segregated_element": null, "method": "Periodic cells of alternating semiconductor and contact, each with two interfaces and its own orientation of the contact, which takes the strain. The learned potential PET-MAD chose each cell's endings and arrangement. Our DFT code then relaxed all but the semiconductor's middle in r²SCAN (PAW, 480 eV). A barrier joins r²SCAN's Fermi level to the bulk's HSE06 band edges through the electrostatic potential in that middle, with spin–orbit coupling in the valence edge. It is the named face's, and the interface energy is the mean of that face's and the opposite one's. The interface energy is against the bulk semiconductor and the strained contact, whose strain energy is the learned potential's, at the chemical potentials given, which are in the middle of any range that is left free, and against the pure element for any added atoms. That with no reservoir has each cell at the potentials that favour it least, of those that the two crystals allow. A relaxation has settled once its forces are under 0.12 eV/Å and the next step promises under 0.03 eV, or once they are under 0.35 eV/Å and two steps have gained under 0.03 eV.", "check_against_measurements": {"summary": "This method failed its comparison with measurements on such contacts. Against published electron barriers of 13 contacts on GaN and AlN, it was 1.16 eV off (root mean square), though studies of n-type and p-type layers differ by more than that among themselves. Within one study, the difference between two contacts was 1.00 eV off, which is worse than the 0.42 eV of predicting none. AlGaN₂, BN, most compounds and interface energies are unchecked. That comparison came before the search was made to favour stoichiometric faces, and a rerun of most of its cases was still worse than predicting none. The calculated gaps of GaN and AlN are 3.15 and 5.61 eV, against a measured 3.43 (Liu et al., MRS Proceedings) and 6.02 (Physical Review B 82, 075208, 2010). So these values are this method's, and aren't known to be a real contact's.", "properties": {}}, "notes": ["with one cell, the barrier is that of the arrangement found, and another search could give a different one", "on this polar face the barrier is rough, as the potential's slope in the semiconductor's middle is followed in a straight line to the face", "every interface is clean and at 0 K; the search lets the outer 3 to 4 Å of each crystal mix, which for a reactive metal can take up most or all of the contact, as that may be only 11 Å thick", "the search is short and can miss the lowest arrangement, and the barriers have no image lowering or band bending", "the k-mesh is shifted to leave out the zone's centre, so states at a band's very edge aren't sampled; a negative barrier means that the Fermi level lies in the band, and its size is rough", "VASP supplied the band edges' small steps from the k-mesh to the true extrema, and the spin–orbit shift", "in choosing the cells, any more or less N than a stoichiometric face has was priced at whichever end of the semiconductor's range of chemical potentials favours it least", "the search could add or remove outer atoms, so the element that meets the contact needn't be the one that usually ends this face"], "electron_barrier_eV": 2.02, "hole_barrier_eV": 3.59, "hse06_band_gap_eV": 5.61, "interface_energy_J_per_m2": 1.64, "interface_energy_with_no_reservoir_J_per_m2": 1.65, "values_are": "means over the cells", "cells_without_a_result": 0, "barrier_standard_error_eV": 0.27, "barrier_standard_error_is": "from the 0.27 eV by which such a contact's cells usually scatter", "chemical_potentials_against_the_elements_eV": {"Al": -1.63, "N": -1.63, "Sn": -0.11, "P": -0.04}, "cells": [{"contact_face": "(11-23)", "contact_strains_percent": [5.7, -4.4], "area_angstrom2": 66.8, "formula": "Al72N72P32Sn11", "electron_barrier_eV": 2.02, "hole_barrier_eV": 3.59, "interface_energy_J_per_m2": 1.64, "rough_electron_barrier_at_the_opposite_face_eV": 1.97, "k_mesh": [6, 2, 1], "largest_force_eV_per_angstrom": 0.039, "relaxation_settled": true, "thickest_mixed_layer_angstrom": 0.0, "contact_atoms": 43, "contact_atoms_over_3.6_angstrom_from_the_semiconductors": 27, "structure_from_the_learned_potential": {"lattice_angstrom": [[4.659, 2.69, 0.0], [-6.212, 10.759, 0.0], [1.255, 2.82, 37.05]], "species": ["P", "P", "P", "Sn", "Sn", "P", "P", "P", "P", "P", "P", "P", "P", "Al", "Al", "Al", "Al", "Al", "Al", "Al", "Al", "N", "N", "N", "N", "N", "N", "N", "N", "Al", "Al", "Al", "Al", "Al", "Al", "Al", "Al", "N", "N", "N", "N", "N", "N", "N", "N", "Al", "Al", "Al", "Al", "Al", "Al", "Al", "Al", "N", "N", "N", "N", "N", "N", "N", "N", "Al", "Al", "Al", "Al", "Al", "Al", "Al", "Al", "N", "N", "N", "N", "N", "N", "N", "N", "Al", "Al", "Al", "Al", "Al", "Al", "Al", "Al", "N", "N", "N", "N", "N", "N", "N", "N", "Al", "Al", "Al", "Al", "Al", "Al", "Al", "Al", "N", "N", "N", "N", "N", "N", "N", "N", "Al", "Al", "Al", "Al", "Al", "Al", "Al", "Al", "N", "N", "N", "N", "N", "N", "N", "N", "Al", "Al", "Al", "Al", "Al", "Al", "Al", "Al", "N", "N", "N", "N", "N", "N", "N", "N", "Al", "Al", "Al", "Al", "Al", "Al", "Al", "Al", "N", "N", "N", "N", "N", "N", "N", "N", "P", "P", "P", "P", "Sn", "Sn", "Sn", "Sn", "P", "P", "Sn", "P", "P", "P", "P", "P", "Sn", "P", "P", "Sn", "P", "P", "P", "P", "Sn", "P", "P", "Sn", "P", "P"], "cartesian_positions_angstrom": [[-4.456, 8.392, -14.819], [-2.61, 9.582, -15.124], [-1.707, 3.128, -15.131], [0.732, 4.401, -14.594], [1.078, 8.731, -13.703], [-3.372, 12.159, -13.361], [-1.572, 13.284, -12.791], [-1.289, 7.533, -12.787], [1.271, 2.674, -12.691], [-0.343, 5.555, -12.475], [-4.707, 9.001, -12.657], [-2.931, 10.27, -12.443], [-2.11, 4.277, -12.215], [1.542, 2.719, -10.286], [4.635, 2.709, -10.296], [-1.518, 8.012, -10.308], [-1.595, 2.788, -10.221], [-3.033, 5.309, -10.189], [-4.647, 8.081, -10.22], [-0.007, 5.386, -10.108], [-3.096, 10.744, -10.147], [3.098, 3.638, -9.751], [0.03, 8.954, -9.777], [1.542, 0.91, -9.72], [0.001, 3.581, -9.649], [-3.066, 8.919, -9.684], [-1.54, 11.676, -9.681], [-1.555, 6.287, -9.593], [1.517, 6.255, -9.523], [3.103, 3.6, -7.779], [0.006, 8.96, -7.772], [1.543, 0.908, -7.771], [-0.0, 3.578, -7.72], [-3.088, 8.948, -7.748], [-1.546, 11.669, -7.747], [-1.558, 6.282, -7.695], [1.543, 6.268, -7.651], [1.567, 2.69, -7.194], [-0.005, 0.012, -7.204], [-3.109, 10.758, -7.223], [0.004, 10.753, -7.207], [-1.545, 2.677, -7.157], [-1.537, 8.082, -7.17], [1.539, 8.08, -7.156], [-0.017, 5.362, -7.138], [-4.658, 8.068, -5.273], [-3.108, 10.759, -5.281], [1.547, 8.077, -5.246], [-1.548, 8.077, -5.256], [3.113, 5.37, -5.248], [-0.005, 5.372, -5.238], [-0.001, 0.004, -5.275], [1.561, 2.687, -5.269], [-1.555, 11.655, -4.708], [1.554, 0.893, -4.7], [-0.002, 8.974, -4.682], [-3.109, 8.969, -4.701], [1.555, 6.276, -4.691], [-1.556, 6.282, -4.684], [3.108, 3.579, -4.686], [0.007, 3.577, -4.684], [-1.553, 11.656, -2.781], [1.553, 0.897, -2.781], [0.0, 8.966, -2.781], [-3.106, 8.966, -2.781], [1.553, 6.276, -2.781], [-1.553, 6.276, -2.781], [3.106, 3.586, -2.781], [0.0, 3.586, -2.781], [-4.659, 8.069, -2.193], [-3.106, 10.759, -2.193], [1.553, 8.069, -2.193], [-1.553, 8.069, -2.193], [3.106, 5.38, -2.193], [0.0, 5.38, -2.193], [0.0, 0.0, -2.193], [1.553, 2.69, -2.193], [-4.659, 8.069, -0.294], [-3.106, 10.759, -0.294], [1.553, 8.069, -0.294], [-1.553, 8.069, -0.294], [3.106, 5.38, -0.294], [0.0, 5.38, -0.294], [0.0, 0.0, -0.294], [1.553, 2.69, -0.294], [-1.553, 11.656, 0.294], [1.553, 0.897, 0.294], [0.0, 8.966, 0.294], [-3.106, 8.966, 0.294], [1.553, 6.276, 0.294], [-1.553, 6.276, 0.294], [3.106, 3.586, 0.294], [0.0, 3.586, 0.294], [-1.553, 11.656, 2.193], [1.553, 0.897, 2.193], [0.0, 8.966, 2.193], [-3.106, 8.966, 2.193], [1.553, 6.276, 2.193], [-1.553, 6.276, 2.193], [3.106, 3.586, 2.193], [0.0, 3.586, 2.193], [-4.659, 8.069, 2.781], [-3.106, 10.759, 2.781], [1.553, 8.069, 2.781], [-1.553, 8.069, 2.781], [3.106, 5.38, 2.781], [0.0, 5.38, 2.781], [0.0, 0.0, 2.781], [1.553, 2.69, 2.781], [-4.662, 8.072, 4.663], [-3.107, 10.763, 4.672], [1.555, 8.062, 4.669], [-1.554, 8.07, 4.67], [3.105, 5.381, 4.682], [0.008, 5.378, 4.676], [0.002, -0.0, 4.678], [1.554, 2.689, 4.676], [-1.552, 11.65, 5.293], [1.556, 0.893, 5.292], [0.003, 8.973, 5.267], [-3.114, 8.969, 5.274], [1.553, 6.278, 5.301], [-1.554, 6.274, 5.26], [3.108, 3.582, 5.28], [0.003, 3.585, 5.28], [-1.554, 6.261, 7.133], [-3.12, 8.976, 7.149], [0.018, 8.979, 7.14], [3.109, 3.587, 7.168], [-4.656, 11.656, 7.183], [-1.554, 11.65, 7.181], [-0.005, 3.586, 7.17], [1.551, 6.274, 7.211], [-1.55, 8.076, 7.697], [3.119, 5.365, 7.78], [1.556, 2.692, 7.786], [-1.55, 13.438, 7.786], [-0.028, 5.378, 7.778], [-3.1, 10.745, 7.817], [-3.11, 5.411, 7.788], [-4.651, 8.067, 7.824], [-1.55, 8.06, 9.514], [1.513, 2.69, 9.666], [-6.179, 10.736, 9.663], [-1.583, 2.743, 9.683], [-3.092, 10.79, 9.71], [0.057, 5.387, 9.679], [-0.026, 10.762, 9.711], [1.554, 8.001, 9.683], [3.116, 3.57, 10.253], [-0.013, 3.606, 10.281], [-4.656, 11.656, 10.259], [-3.058, 8.924, 10.285], [-1.569, 6.328, 10.255], [-0.044, 8.93, 10.285], [1.55, 6.276, 10.197], [-1.543, 11.654, 10.326], [3.179, 3.48, 12.002], [-1.552, 6.719, 11.954], [-2.688, 8.683, 11.994], [-0.398, 8.662, 11.991], [-0.009, 3.673, 12.519], [1.439, 1.07, 12.477], [-1.686, 11.914, 12.608], [1.928, 5.727, 13.499], [2.952, 3.737, 14.937], [1.033, 2.766, 15.237], [-4.102, 11.114, 15.778], [-0.568, 5.596, 16.137], [-1.611, 12.316, 16.413], [1.249, 6.711, 15.938], [0.238, 3.708, 17.065], [-0.638, 10.448, 17.111], [2.771, 4.932, 17.32], [-2.433, 9.194, 17.385], [3.886, 2.513, 18.282], [-1.375, 6.834, 18.313], [2.084, 1.222, 18.527], [1.098, 7.996, 18.879], [-3.175, 10.089, 19.296], [2.027, 6.123, 19.723], [-0.644, 11.277, 19.647], [0.174, 4.947, 20.017], [0.387, 9.012, 20.753], [1.426, 2.495, 20.898], [-1.442, 7.765, 21.061], [-0.694, 0.964, 21.509]]}, "structure_relaxed_in_r2scan": {"lattice_angstrom": [[4.659, 2.69, 0.0], [-6.212, 10.759, 0.0], [1.397, 2.796, 37.243]], "species": ["P", "P", "P", "Sn", "Sn", "P", "P", "P", "P", "P", "P", "P", "P", "Al", "Al", "Al", "Al", "Al", "Al", "Al", "Al", "N", "N", "N", "N", "N", "N", "N", "N", "Al", "Al", "Al", "Al", "Al", "Al", "Al", "Al", "N", "N", "N", "N", "N", "N", "N", "N", "Al", "Al", "Al", "Al", "Al", "Al", "Al", "Al", "N", "N", "N", "N", "N", "N", "N", "N", "Al", "Al", "Al", "Al", "Al", "Al", "Al", "Al", "N", "N", "N", "N", "N", "N", "N", "N", "Al", "Al", "Al", "Al", "Al", "Al", "Al", "Al", "N", "N", "N", "N", "N", "N", "N", "N", "Al", "Al", "Al", "Al", "Al", "Al", "Al", "Al", "N", "N", "N", "N", "N", "N", "N", "N", "Al", "Al", "Al", "Al", "Al", "Al", "Al", "Al", "N", "N", "N", "N", "N", "N", "N", "N", "Al", "Al", "Al", "Al", "Al", "Al", "Al", "Al", "N", "N", "N", "N", "N", "N", "N", "N", "Al", "Al", "Al", "Al", "Al", "Al", "Al", "Al", "N", "N", "N", "N", "N", "N", "N", "N", "P", "P", "P", "P", "Sn", "Sn", "Sn", "Sn", "P", "P", "Sn", "P", "P", "P", "P", "P", "Sn", "P", "P", "Sn", "P", "P", "P", "P", "Sn", "P", "P", "Sn", "P", "P"], "cartesian_positions_angstrom": [[-4.484, 8.412, -14.811], [-2.656, 9.587, -15.188], [-1.786, 3.152, -15.23], [0.68, 4.4, -14.681], [1.012, 8.77, -13.768], [-3.321, 12.183, -13.353], [-1.556, 13.356, -12.779], [-1.376, 7.506, -12.777], [1.329, 2.722, -12.697], [-0.388, 5.543, -12.511], [-4.694, 9.071, -12.664], [-2.898, 10.291, -12.444], [-2.117, 4.201, -12.227], [1.55, 2.726, -10.307], [4.644, 2.714, -10.314], [-1.534, 8.003, -10.341], [-1.587, 2.786, -10.271], [-3.028, 5.291, -10.245], [-4.651, 8.092, -10.287], [-0.006, 5.378, -10.154], [-3.098, 10.75, -10.173], [3.107, 3.639, -9.73], [0.028, 8.953, -9.792], [1.548, 0.919, -9.695], [0.007, 3.578, -9.642], [-3.074, 8.923, -9.675], [-1.536, 11.678, -9.67], [-1.558, 6.274, -9.595], [1.512, 6.242, -9.527], [3.107, 3.603, -7.797], [0.007, 8.958, -7.815], [1.547, 0.909, -7.782], [0.001, 3.579, -7.742], [-3.09, 8.944, -7.773], [-1.541, 11.666, -7.768], [-1.557, 6.276, -7.721], [1.542, 6.264, -7.677], [1.568, 2.694, -7.18], [-0.002, 0.01, -7.189], [-3.105, 10.755, -7.207], [0.005, 10.748, -7.197], [-1.544, 2.681, -7.147], [-1.535, 8.079, -7.171], [1.539, 8.078, -7.154], [-0.017, 5.363, -7.127], [-4.658, 8.065, -5.284], [-3.106, 10.758, -5.289], [1.545, 8.077, -5.259], [-1.546, 8.077, -5.27], [3.113, 5.372, -5.256], [-0.006, 5.372, -5.245], [-0.0, 0.003, -5.281], [1.562, 2.689, -5.275], [-1.553, 11.654, -4.696], [1.556, 0.894, -4.69], [-0.002, 8.972, -4.674], [-3.108, 8.967, -4.691], [1.555, 6.277, -4.68], [-1.557, 6.282, -4.676], [3.11, 3.581, -4.676], [0.007, 3.578, -4.673], [-1.553, 11.656, -2.781], [1.553, 0.897, -2.781], [0.0, 8.966, -2.781], [-3.106, 8.966, -2.781], [1.553, 6.276, -2.781], [-1.553, 6.276, -2.781], [3.106, 3.586, -2.781], [0.0, 3.586, -2.781], [-4.659, 8.069, -2.193], [-3.106, 10.759, -2.193], [1.553, 8.069, -2.193], [-1.553, 8.069, -2.193], [3.106, 5.38, -2.193], [0.0, 5.38, -2.193], [0.0, 0.0, -2.193], [1.553, 2.69, -2.193], [-4.659, 8.069, -0.294], [-3.106, 10.759, -0.294], [1.553, 8.069, -0.294], [-1.553, 8.069, -0.294], [3.106, 5.38, -0.294], [0.0, 5.38, -0.294], [0.0, 0.0, -0.294], [1.553, 2.69, -0.294], [-1.553, 11.656, 0.294], [1.553, 0.897, 0.294], [0.0, 8.966, 0.294], [-3.106, 8.966, 0.294], [1.553, 6.276, 0.294], [-1.553, 6.276, 0.294], [3.106, 3.586, 0.294], [0.0, 3.586, 0.294], [-1.553, 11.656, 2.193], [1.553, 0.897, 2.193], [0.0, 8.966, 2.193], [-3.106, 8.966, 2.193], [1.553, 6.276, 2.193], [-1.553, 6.276, 2.193], [3.106, 3.586, 2.193], [0.0, 3.586, 2.193], [-4.659, 8.069, 2.781], [-3.106, 10.759, 2.781], [1.553, 8.069, 2.781], [-1.553, 8.069, 2.781], [3.106, 5.38, 2.781], [0.0, 5.38, 2.781], [0.0, 0.0, 2.781], [1.553, 2.69, 2.781], [-4.665, 8.074, 4.668], [-3.11, 10.766, 4.678], [1.552, 8.061, 4.677], [-1.556, 8.071, 4.675], [3.101, 5.384, 4.693], [0.007, 5.38, 4.686], [-0.001, 0.002, 4.688], [1.551, 2.692, 4.685], [-1.552, 11.65, 5.279], [1.556, 0.896, 5.277], [0.0, 8.975, 5.254], [-3.116, 8.969, 5.258], [1.549, 6.283, 5.297], [-1.557, 6.277, 5.248], [3.105, 3.585, 5.265], [-0.0, 3.589, 5.268], [-1.557, 6.263, 7.132], [-3.122, 8.978, 7.142], [0.017, 8.985, 7.136], [3.103, 3.591, 7.168], [-4.661, 11.662, 7.185], [-1.557, 11.654, 7.183], [-0.011, 3.587, 7.175], [1.546, 6.275, 7.236], [-1.551, 8.081, 7.678], [3.115, 5.368, 7.755], [1.55, 2.698, 7.753], [-1.555, 13.442, 7.745], [-0.039, 5.381, 7.759], [-3.104, 10.743, 7.78], [-3.114, 5.423, 7.769], [-4.649, 8.069, 7.798], [-1.557, 8.066, 9.506], [1.508, 2.693, 9.662], [-6.192, 10.752, 9.646], [-1.578, 2.737, 9.691], [-3.103, 10.809, 9.694], [0.05, 5.371, 9.687], [-0.038, 10.778, 9.702], [1.548, 8.01, 9.678], [3.107, 3.574, 10.2], [-0.016, 3.602, 10.252], [-4.665, 11.661, 10.198], [-3.057, 8.932, 10.261], [-1.574, 6.338, 10.236], [-0.059, 8.938, 10.263], [1.543, 6.284, 10.126], [-1.551, 11.669, 10.256], [3.162, 3.507, 11.998], [-1.565, 6.714, 11.958], [-2.71, 8.715, 11.992], [-0.406, 8.686, 11.987], [0.035, 3.588, 12.581], [1.489, 1.012, 12.494], [-1.718, 11.956, 12.583], [1.918, 5.744, 13.615], [2.944, 3.692, 14.929], [1.068, 2.684, 15.354], [-4.127, 10.994, 15.75], [-0.493, 5.618, 16.23], [-1.619, 12.271, 16.514], [1.286, 6.807, 16.048], [0.303, 3.714, 17.131], [-0.655, 10.388, 17.148], [2.791, 4.952, 17.317], [-2.452, 9.15, 17.503], [3.884, 2.445, 18.37], [-1.38, 6.802, 18.422], [2.066, 1.187, 18.624], [1.127, 7.978, 18.964], [-3.176, 10.068, 19.376], [2.06, 6.102, 19.774], [-0.67, 11.28, 19.711], [0.213, 4.948, 20.127], [0.442, 9.013, 20.828], [1.479, 2.48, 20.943], [-1.361, 7.759, 21.185], [-0.59, 0.937, 21.726]]}}], "run_times": ["structure search with the learned potential PET-MAD (187 atoms): 774 s on 16 vCPUs (AMD EPYC).", "r²SCAN relaxation in our DFT code (187 atoms): 365 s on 16 vCPUs (AMD EPYC).", "r²SCAN single point in our DFT code (187 atoms): 293 s on 16 vCPUs (AMD EPYC)."]}